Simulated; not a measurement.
{"formula": "Mn3Ni2Si", "space_group": "Fd-3m", "property": "orbital make-up of the electronic states", "method": {"name": "r²SCAN, with Löwdin's projections of the states", "program": "our DFT code", "known_error": "In our tests on 61 crystals, our DFT code and VASP agreed within 0.05 eV on a centre and 1 point on a share nine times in ten, but another choice of orbitals often changes a share by 10 to 60% of itself, and typically moves a centre by 0.1 eV, or by 0.3 for an early metal's d and 0.7 for a metal's p."}, "notes": ["Our DFT code projects the states on free atoms' orbitals, made orthogonal by Löwdin's method, and our own script averages over energy, so counts and shares are approximate.", "A shell's centre is the mean energy of the middle 80% of its filled states, over all its element's atoms, and its marks are the means around their 10% and 90% points. Its count includes its share of the bonds, so a formally empty shell has one too.", "Energies are from the Fermi level, and states are counted down to −12 eV, or −17 for Si 3p. A shell may have gaps between its marks, so its centre is a mean and needn't be a level. Weight in a distant band can pull a mark far out, and the centre too.", "Densities of states are of both spins, and are converged to about 5%, except beside narrow peaks and in dips. Those at the Fermi level are averaged over about 0.1 eV, so beside a steep edge they take in its tail.", "The rest of the states lies in shells that aren't named, such as most elements' outer s, or in no orbital, as between the atoms. Most metals' empty p shells aren't projected on, so their neighbours' counts and shares take in part of that weight.", "The remaining notes are on the crystal's structure and ground state.", "r²SCAN can give a metal moments that are too large, or that the real one lacks, and can choose the wrong order.", "r²SCAN's large moments on Mn made several metals' volumes over 5% too large in our tests."], "caution": "The crystal's structure or ground state is in some doubt; see the notes after the results.", "values": {"filled_shells": {"Mn 3d": {"electrons_per_atom": 5.6, "centre_eV": -3.2, "lower_mark_eV": -4.6, "upper_mark_eV": -1.3}, "Ni 3d": {"electrons_per_atom": 8.9, "centre_eV": -2.54, "lower_mark_eV": -4.5, "upper_mark_eV": -1.3}, "Si 3p": {"electrons_per_atom": 3.4, "centre_eV": -4.58, "lower_mark_eV": -6.9, "upper_mark_eV": -1.0}}, "states_at_the_fermi_level_per_eV_per_atom": 0.53, "mean_states_per_eV_per_atom_in_ranges_from_the_fermi_level": {"−1.5 to 0 eV": 0.65, "−0.3 to 0 eV": 0.65, "0 to 0.3 eV": 0.48, "0 to 1.5 eV": 0.69}, "shares_at_the_fermi_level_percent": {"Mn 3d": 41, "Ni 3d": 28, "Si 3p": 11, "the rest": 19}, "states_at_the_fermi_level_per_eV_per_atom_of_its_element": {"Mn 3d": 0.44, "Ni 3d": 0.45, "Si 3p": 0.36}}, "structure": {"origin_choice": 2, "cell": {"a": 10.677}, "sites": [["Mn", "48f", 0.4353, 0.125, 0.125], ["Ni", "32e", 0.209, 0.209, 0.209], ["Si", "16c", 0, 0, 0]], "relaxed_in": "r²SCAN", "starting_structure": "a calculated one from the Materials Project"}, "ground_state": {"method": "r²SCAN", "program": "our DFT code", "energy_above_hull_meV_per_atom": 0, "magnetic_order": "ferrimagnetic", "kind_of_order_is_decided_in_this_method": false}, "notes_on_the_results": {"notes": ["Within 1.5 eV of the Fermi level the density of states, per eV and atom and averaged over about 0.1 eV, is highest (1.49) at the lower end of that range. Within 1.5 eV of the Fermi level it is lowest (0.44) at −0.45 eV.", "The remaining notes are on the crystal's structure and ground state.", "The magnetic order is undecided, since the lowest states are too close to rank with confidence.", "In its magnetic order, a distortion strains the crystal by up to 0.6% and shifts atoms by up to 0.06 Å, which is averaged out in the structure that is given."]}, "run_times": {"this_property": ["Our DFT code, r²SCAN single point with density of states (24 atoms, 7×7×7 k-mesh, 12×12×12 k-mesh for the density of states, spin-polarised): 2.9 min on 16 vCPUs (AMD EPYC)."]}}